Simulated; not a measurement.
{"formula": "Yb(HF)(BF4)2F", "space_group": "P2_1/m", "property": "Bader charges", "method": {"name": "r²SCAN, with Bader's analysis of the density", "program": "our DFT code", "known_error": "In our tests on over 100 crystals, our DFT code's and VASP's mean charges of an element differed by 0.01 e in the median, and by about 0.3 e at most, in perchlorates, where our DFT code's match a calculation with all the electrons."}, "notes": ["Sites are numbered by element in the order of the structure's list, and are given only where an element's atoms differ by 0.05 e or more.", "A Bader charge is not an oxidation state: in a salt it's usually smaller, and in an alloy it also counts how the atoms share the space.", "Our own script averages the atoms' charges, and gives any maximum of the density on a bond between two like atoms of a non-metal or metalloid to those atoms.", "The values leave out spin–orbit coupling.", "The remaining notes are on the crystal's structure and ground state.", "r²SCAN binds trivalent Yb too weakly, by about 0.6 eV for each Yb atom beyond its usual error, and divalent YbCl₂ by 0.4, in our tests against measurement. It also puts Yb's filled 4f levels too high, which narrows the gap of a compound of divalent Yb or closes it.", "Beside the open 4f shell of trivalent Ce, Eu or Yb, the gap in r²SCAN usually opens at the 4f levels, and was 4 to 8 times too narrow in our tests on five oxides.", "With spin–orbit coupling a gap in r²SCAN is usually too narrow, so it needn't be nearer the real one than the gap without.", "r²SCAN can choose the wrong magnetic order, or give one to a crystal that really has none."], "caution": "The crystal's structure or ground state is in some doubt; see the notes after the results.", "structure": {"cell": {"a": 6.902, "b": 5.579, "c": 8.572, "beta": 113.14}, "sites": [["Yb", "2e", 0.2263, 0.25, 0.1532], ["B", "2e", 0.4223, 0.25, 0.81], ["B", "2e", 0.742, 0.25, 0.5513], ["H", "2e", 0.9379, 0.25, 0.3493], ["F", "2a", 0, 0, 0], ["F", "2e", 0.2721, 0.25, 0.8829], ["F", "2e", 0.3331, 0.25, 0.6385], ["F", "2e", 0.5656, 0.25, 0.3993], ["F", "2e", 0.9238, 0.25, 0.5186], ["F", "2e", 0.9358, 0.25, 0.2364], ["F", "4f", 0.2579, 0.5461, 0.352], ["F", "4f", 0.4457, 0.5448, 0.1299]], "relaxed_in": "r²SCAN", "starting_structure": "a guess, made by putting other elements into another crystal's structure, and relaxing or resizing it with learned potentials"}, "values": {"mean_charges_e": {"Yb": 2.44, "B": 2.53, "H": 0.76, "F": -0.83}, "charges_of_unlike_sites_e": {"F1": -0.75, "F2": -0.84, "F3": -0.85, "F4": -0.85, "F5": -0.83, "F6": -0.77, "F7": -0.84, "F8": -0.84}, "mean_basin_volumes_Å3": {"Yb": 11.5, "B": 1.0, "H": 0.9, "F": 13.7}}, "ground_state": {"method": "r²SCAN", "program": "our DFT code", "energy_above_hull_meV_per_atom": 0, "magnetic_order": "ferromagnetic", "kind_of_order_is_decided_in_this_method": false}, "notes_on_the_results": {"notes": ["The remaining notes are on the crystal's structure and ground state.", "The magnetic order is undecided, since the lowest states are too close to rank with confidence.", "The gap depends on the order: in r²SCAN and on the same k-points, another state, with opposed spins and no net moment, has a gap that is 0.12 eV wider."]}, "run_times": {"this_property": ["Our DFT code, r²SCAN single point with Bader charges (28 atoms, 144 k-points, spin-polarised): 2.9 min on 16 vCPUs (Intel Xeon)."]}}